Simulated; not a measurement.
{"property": "adsorption energy", "adsorbate": "N", "adsorbate_name": "nitrogen atom", "adsorbate_formula": "N", "surface": "bare monoclinic ZrO₂(001)", "series": ["Adsorption of single atoms on bare monoclinic ZrO₂(001), changing the element", "Adsorption of NHx on bare monoclinic ZrO₂(001), changing the number of H", "Adsorption of N on monoclinic ZrO₂(001), changing how the surface is ended"], "definition": "The energy of the slab with one adsorbate, less those of the relaxed clean slab and the free adsorbate, so that a negative one means binding. It has no zero-point, thermal or spin–orbit term.", "method": "Plane-wave PAW DFT, with a dipole correction and Gaussian smearing of 0.01 eV, extrapolated to none. r²SCAN+rVV10 relaxed the slabs at a cutoff of 570 eV with the Γ point. rev-vdW-DF2, RPBE-D3, HSE06-D3 and ωB97M-V are self-consistent single points on those structures, at 510 eV (570 for ωB97M-V). D3 is the dftd3 library's, with zero damping for RPBE and Becke–Johnson damping for HSE06. The free adsorbate is in a box, at Γ. The DFT code's cutoffs are the middle of a smooth edge, and its single points have its search for lower electronic states. Its runs with the adsorbate are spin-polarised, with the total moment held.", "slab": "The slab was cut from the bulk crystal, with 4 trilayers, of which the lowest is held. Its back is bare and relaxed. Its cell has 64 O and 32 Zr, and one adsorbate on one side, which is 0.93 per nm².", "search": "The learned potential PET-MAD with D3 proposed poses from 64 starts and 8 further moves. DFT took a few steps in 20 trials, starting with 1 or 3 unpaired electrons, and went on to relax 4. The search didn't look for reactions with the surface or for sites beneath it, which may lie lower. Starts were put in contact, so a barrier may lie between the gas and a structure here.", "known_errors": "Against 25 measured energies of small molecules on bare MgO, TiO₂ and ZnO, r²SCAN+rVV10 passed our check. It missed them by 0.12 eV on average (20% of their mean), always binding too strongly, and changes between like cases by 0.08 eV (23%). The other methods' errors in the energies were 9% in rev-vdW-DF2, 17% in RPBE-D3, 24% in HSE06-D3 and 19% in ωB97M-V. None of those adsorbates was a radical or a reactive fragment, so this case counts as unchecked. In 76 adsorptions of molecules on silicon and, less often, its oxide and nitride, mostly weak ones, the mean differences from our values corrected to CCSD(T) were 8% (0.05 eV) for r²SCAN+rVV10, 10% for rev-vdW-DF2, 12% for ωB97M-V, 15% for RPBE-D3 and 17% for HSE06-D3. In 70 random cases, two searches that were at least as thorough as this one differed by over 0.05 eV in five (by up to 1.2 eV, or about 50%), and in a sixth only one of them found a minimum with the molecule whole. So a lower structure is missed in a few per cent or more. In 25 cases, 1.3 to 2 times the area moved the energy by 0.02 eV on average (1%), and 0.19 at most. In 27 cases on nine crystalline faces, a slab half as thick again moved it by 0.01 eV on average (1%) and 0.08 at most, but on rutile TiO₂(110) the thickness moved it by up to 0.3 eV (12%).", "notes": ["The energies here count from a higher, metastable form."], "doubts": ["Some of these results are doubtful; see the notes after them."], "adsorption_energy_eV": {"r²SCAN+rVV10": -2.34, "rev-vdW-DF2": -2.63, "RPBE-D3": -2.32, "HSE06-D3": -2.37, "ωB97M-V": -2.26}, "the_same_from_half_of_N2_eV": {"r²SCAN+rVV10": 2.45, "rev-vdW-DF2": 2.53, "RPBE-D3": 2.74, "HSE06-D3": 2.53, "ωB97M-V": 2.75}, "in_r²SCAN+rVV10": {"geometry": {"about": "A bond here is a distance within 0.4 Å of the sum of two covalent radii, or 0.3 Å with H.", "binding": "It is bonded to 1 O and 2 Zr of the surface. Within the slab 2 Zr–O bonds opened and 1 Zr–O bond formed.", "bonds_to_the_surface": {"adsorbate N to surface Zr (which had bonds to 5 O)": {"ang": [2.22], "bond_index_ICOBI": [0.61]}, "adsorbate N to surface Zr (which had bonds to 6 O)": {"ang": [2.4], "bond_index_ICOBI": [0.41]}, "adsorbate N to surface O (which had bonds to 2 Zr)": {"ang": [1.33], "bond_index_ICOBI": [1.32]}}, "height_of_its_lowest_N_over_the_outermost_O_ang": -0.03, "largest_move_in_the_slab_but_for_H_ang": {"Zr": 0.97}, "shortest_distance_to_its_periodic_images_ang": 10.26}, "parts_of_the_energy_eV": {"straining_the_slab": 2.43, "joining_the_two_in_those_shapes": -4.77}, "rVV10's_term_within_the_whole_eV": -0.14, "bader_charges_e": {"net_on_the_adsorbate's_atoms": -0.5, "at_its_closest_bonds_before_and_after": {"surface Zr (which had bonds to 5 O)": [2.61, 2.57], "surface Zr (which had bonds to 6 O)": [2.63, 2.65], "surface O (which had bonds to 2 Zr)": [-1.27, -0.77]}}, "shift_of_the_vacuum_level_on_adsorption_eV": 0.14, "moments_muB": {"free_adsorbate": 3.0, "clean_slab": 0.0, "slab_with_the_adsorbate": 1.0, "of_which_on_the_adsorbate_by_hirshfeld": 0.59, "largest_on_an_atom_of_the_slab": {"O": 0.23}}, "vibrations": {"about": "Harmonic and unscaled. The slab is fixed but for atoms bonded to the adsorbate (unless 6.5 or more times as heavy as their partner), so some modes are partly the slab's. The zero-point change is with all of it fixed. The adsorbed list has only modes with over 12% of their kinetic energy on the adsorbate. Modes against the surface are rough, and those under 100 cm⁻¹ aren't listed.", "adsorbed_per_cm": [1153], "change_of_zero_point_energy_on_adsorption_eV": 0.1}, "other_relaxed_structures": [{"binding": "It is bonded to 1 O and 2 Zr of the surface.", "closest_bonds": ["adsorbate N to surface Zr (which had bonds to 6 O), 2.15 Å", "adsorbate N to surface Zr (which had bonds to 5 O), 2.28 Å"], "energy_from_the_same_zero_eV": -2.32}, {"binding": "It is bonded to 1 O and 1 Zr of the surface. Within the slab 2 Zr–O bonds opened and 1 Zr–O bond formed.", "closest_bonds": ["adsorbate N to surface Zr (which had bonds to 5 O), 2.03 Å", "adsorbate N to surface O (which had bonds to 2 Zr), 1.28 Å"], "energy_from_the_same_zero_eV": -2.3}], "structure": {"about": "In Å, from the slab's nearest atom, with z along the outward normal.", "cell_ang": [[10.255, 0.0, 0.0], [0.0, 10.464, 0.0], [0.0, 0.0, 27.0]], "adsorbate": ["N 0.44 -1.24 -0.16"], "nearest_atoms_of_the_slab": ["O 0.00 0.00 0.00", "Zr 2.40 -1.52 -1.16", "Zr -0.77 -3.16 -0.96", "O 0.91 -2.56 -2.24", "O -2.33 -2.15 -0.16", "O 0.37 0.23 -2.72", "Zr -0.74 1.53 -1.20", "O 2.85 0.36 -1.62", "O 0.45 -4.63 -0.13", "O -2.34 0.39 -1.71", "O 3.84 -2.43 -0.18", "O -1.56 -2.53 -2.89", "Zr -0.26 -1.33 -3.89"]}}, "orbital_levels_from_the_vacuum_eV": {"about": "A thin slab's edges differ from a thick crystal's, and may be those of either face. An empty level within 1.2 eV of the vacuum is left out.", "r²SCAN+rVV10": {"clean_slab_over_the_whole_zone": {"highest_filled": -7.34, "lowest_empty": -3.36}, "free_adsorbate": {"highest_filled": -8.85, "lowest_empty": -3.11}, "with_the_adsorbate_on_the_mesh": {"highest_filled": -5.74, "lowest_empty": -4.34, "shares_of_those_on_the_adsorbate": [0.44, 0.45]}}, "HSE06": {"clean_slab_over_the_whole_zone": {"highest_filled": -8.05, "lowest_empty": -2.99}, "free_adsorbate": {"highest_filled": -9.79, "lowest_empty": -2.74}, "with_the_adsorbate_on_the_mesh": {"highest_filled": -6.36, "lowest_empty": -3.84, "shares_of_those_on_the_adsorbate": [0.45, 0.43]}}}, "notes_on_the_results": {"doubts": ["An atom of the slab more than 5 Å from the adsorbate moved by 0.5 Å, so the value may depend on the size of the cell."]}, "runs_below": "They are those on the slab with its adsorbate, and any that ran out of memory. The references' had like inputs, and are left out with their warnings. The first steps were stopped after six on purpose, which the DFT code can call a failure.", "run_times": ["search for poses with the learned potential PET-MAD-S 1.6.0 and D3 (97 atoms): 795 s on 16 vCPUs (AMD EPYC).", "r²SCAN+rVV10 first steps from several poses in the DFT code, 5 runs (97 atoms): 410 to 1,352 s each on 8 vCPUs (AMD EPYC, Intel Xeon).", "r²SCAN+rVV10 relaxation, 4 runs (97 atoms): 67 to 166 s each on 8 vCPUs (AMD EPYC, Intel Xeon).", "r²SCAN+rVV10 forces at displaced structures, for vibrations, in the DFT code (97 atoms): 412 s on 8 vCPUs (AMD EPYC).", "r²SCAN+rVV10 single point, 3 runs (97 atoms): 159 to 229 s each on 8 vCPUs (AMD EPYC).", "rev-vdW-DF2 and RPBE single points (97 atoms): 172 s on 8 vCPUs (Intel Xeon).", "HSE06 single point (97 atoms): 1,401 s on 8 vCPUs (Intel Xeon).", "run in the DFT code that needed more memory: 1,520 s on 8 vCPUs (Intel Xeon).", "ωB97M-V single point (97 atoms): 1,360 s on 16 vCPUs (AMD EPYC)."]}